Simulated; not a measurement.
{"formula": "MnCoGa2", "space_group": "P4/mmm", "property": "plasma frequency and Fermi velocity", "method": {"name": "r²SCAN", "program": "The DFT code and BoltzTraP2 26.3.1", "known_error": "In our tests on 28 metals, its plasma frequencies missed the measured ones by 13% in the median and were mostly too high, most of all in the magnets Fe and FeSn, at 1.7 and 2.6 times the measured."}, "notes": ["BoltzTraP2 interpolated the bands from 192 irreducible k-points. The sums over the Fermi surface are at 300 K, without spin–orbit coupling. The plasma frequency is Drude's, unscreened. All electrons are taken to have one mean free path λ, which isn't calculated. Correlations that make electrons heavier are left out.", "These are the figures of the magnetic order that is given, and can change much with that order.", "The remaining notes are on the crystal's structure and ground state.", "r²SCAN puts the magnetic metals Cr, Fe and Co too low in energy beside many of their compounds, so one that has been made can seem unstable, most of all where that element is among its competing phases.", "r²SCAN can give a metal moments that are too large, or that the real one lacks, and can choose the wrong order."], "caution": "The crystal's structure or ground state is in some doubt; see the notes after the results.", "structure": {"cell": {"a": 3.798, "c": 3.623}, "sites": [["Mn", "1a", 0, 0, 0], ["Co", "1c", 0.5, 0.5, 0], ["Ga", "2e", 0, 0.5, 0.5]], "relaxed_in": "r²SCAN", "starting_structure": "a calculated one from the Alexandria database"}, "values": {"plasma_frequency_eV": 3.19, "rms_fermi_velocity_1e5_m_per_s": 4.25, "resistivity_times_mean_free_path_1e-16_ohm_m2": 21.2, "lowest_plasma_frequency_eV": 2.32, "highest_plasma_frequency_eV": 3.55, "resistivity_times_mean_free_path_along_best_axis_1e-16_ohm_m2": 17.2, "resistivity_times_mean_free_path_along_worst_axis_1e-16_ohm_m2": 39.3}, "ground_state": {"method": "r²SCAN", "program": "dft", "energy_above_hull_meV_per_atom": 41, "magnetic_order": "antiferromagnetic"}, "notes_on_the_results": {"notes": ["The plasma frequency is 3.55 eV in the ab plane and 2.32 along c, with a root mean square of 3.19. On their own k-mesh, these sums have 0.28 states per eV and atom at the Fermi level.", "The resistivity times λ is 17.2 × 10⁻¹⁶ Ω m² in the ab plane and 39.3 along c, with a harmonic mean of 21.2.", "The remaining notes are on the crystal's structure and ground state.", "The crystal's relaxation moved far from the starting structure."]}, "run_times": {"this_property": ["r²SCAN single point with band energies, 3 runs (8 atoms, 810 k-points, spin-polarised): from 9 s (bands at 84 k-points) to 19 s (bands at 320 k-points) on 16 vCPUs (AMD EPYC), summing to 38 s.", "BoltzTraP2, band interpolation and Boltzmann transport, 2 runs (8 atoms, 8 bands): 10 s (192 irreducible k-points) and 11 s (84 irreducible k-points) on 4 vCPUs (Intel Xeon).", "Together these used 12 vCPU-minutes."]}}